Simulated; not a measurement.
{"formula": "MgMn3O7", "space_group": "R-3", "property": "electronic permittivity and Born charges", "method": {"name": "HSE06 perturbation theory, with the ions held, on the structure from r²SCAN+U (U = 1.7 eV on Mn), in its magnetic order", "program": "dft", "known_error": "In our tests of HSE06 on 15 magnetic insulators, beside four in which it gave no value or didn't finish, the electronic permittivity was typically 6% from the measured one, and no crystal's mean error was much over 10%, except in two compounds of Eu, whose values were 20 and 51% too high."}, "notes": ["The indices and the reflectance, at normal incidence, hold well below the gap and above the vibrations, and the polarisability is by Clausius and Mossotti's relation. A single permittivity is a mean over directions, and the single index and the reflectance follow from the mean electronic permittivity. The principal indices are listed lowest first, and the birefringence is their spread.", "Tensors have x along a and y in the plane of a and b, and a Born tensor is that of the atom at its site's listed position, with a row for each direction of the field. An element's sites are numbered in the structure's order.", "The structure's stability wasn't tested in HSE06.", "The remaining notes are on the crystal's structure and ground state.", "In our tests on oxides, the gap in r²SCAN with a U missed measured ones by 0.5 eV on average, and was about as often too wide as too narrow.", "r²SCAN+U can choose the wrong magnetic order, or give one to a crystal that really has none."], "values": {"electronic_permittivity": 5.25, "refractive_index": 2.29, "principal_refractive_indices": [1.734, 2.525, 2.525], "birefringence": 0.792, "reflectance_below_the_gap": 0.154, "electronic_polarisability_Å3_per_formula_unit": 16.7, "electronic_permittivity_tensor": [[6.38, 0, 0], [0, 6.38, 0], [0, 0, 3.01]], "born_charges_e": [{"site": "Mg", "mean": 2.35, "tensor": [[2.12, 0.08, 0], [-0.08, 2.12, 0], [0, 0, 2.8]]}, {"site": "Mn", "mean": 4.14, "tensor": [[6.28, -0.24, 0.71], [-0.2, 4.69, -0.02], [0.26, -0.14, 1.44]]}, {"site": "O1", "mean": -2.19, "tensor": [[-2.59, 0.15, 0], [-0.15, -2.59, 0], [0, 0, -1.39]]}, {"site": "O2", "mean": -2.16, "tensor": [[-2.79, -0.08, 0.03], [-0.01, -2.98, -0.02], [0.02, -0.03, -0.72]]}, {"site": "O3", "mean": -2.03, "tensor": [[-3.2, -0.6, 0.16], [-0.57, -1.69, -0.54], [0.19, -0.42, -1.19]]}]}, "structure": {"cell": {"a": 7.538, "c": 14.556}, "sites": [["Mg", "6c", 0, 0, 0.1299], ["Mn", "18f", 0.0502, 0.2449, 0.6649], ["O", "6c", 0, 0, 0.2664], ["O", "18f", 0.045, 0.2391, 0.3996], ["O", "18f", 0.0537, 0.258, 0.9291]], "relaxed_in": "r²SCAN+U (U = 1.7 eV on Mn)", "starting_structure": "a guess, made by putting other elements into another crystal's structure, and relaxing or resizing it with learned potentials"}, "ground_state": {"method": "r²SCAN+U", "program": "dft", "energy_above_hull_meV_per_atom": 33, "magnetic_order": "ferromagnetic"}, "run_times": {"this_property": ["HSE06 single point (22 atoms, 3×3×3 k-mesh, spin-polarised): 34 s on 16 vCPUs (AMD EPYC).", "HSE06 DFPT permittivity and Born charges with their ground state (22 atoms, 3×3×3 k-mesh, further k-points of its own for the field's response, spin-polarised): 2.7 min on 32 vCPUs (AMD EPYC).", "Together these used 94 vCPU-minutes."]}}